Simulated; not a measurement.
{"formula": "Fr3FeBr5", "space_group": "Ibam", "property": "magnetic ordering temperature, exchange couplings and magnons", "method": {"name": "r²SCAN+U+rVV10 (U = 2.5 eV on Fe) fit to collinear orders' energies, with a classical Monte Carlo", "program": "The DFT code and UppASD 6.0.2", "known_error": "On oxides and fluorides with a U it was mostly too low, and came within a quarter of the measured ordering temperature for 7 of 9 in our first test but only 1 of 11 in a second, where it gave 0.1 to 2 times the measured one, and it was far too high for a ferromagnetic iodide."}, "notes": ["These values belong to the calculated collinear order, which may well not be the real one, and another order would have others.", "The couplings are from the energies of collinear orders, with the relaxed crystal held. 8 runs were made, in cells of up to 36 atoms. The k-meshes have 8 to 16 points.", "The Curie–Weiss temperature is much rougher than an ordering temperature, and can have the wrong sign where couplings compete.", "With the same couplings, quantum spins S would have mean-field and Curie–Weiss temperatures (S + 1)/S times as large as these classical ones.", "With a U the couplings and magnons may still be too strong. Classical spins order too low, which can hide that in the temperature.", "The values leave out spin–orbit coupling.", "The remaining notes are on the crystal's structure and ground state.", "Nearly all the compounds of Fr from which the hull is built are copies of like elements' compounds, so a missing competing phase is likelier than usual.", "In our tests on five chlorides and bromides, the gap in r²SCAN with a U was up to 1.5 eV too narrow.", "r²SCAN+U+rVV10 can choose the wrong magnetic order, or give one to a crystal that really has none.", "With a U, an order of the d orbitals can distort a crystal far more than it really does."], "caution": "Some of these results are doubtful; see the notes after them.", "structure": {"cell": {"a": 9.622, "b": 9.698, "c": 15.349}, "sites": [["Fr", "4a", 0, 0, 0.25], ["Fr", "8j", 0.1573, 0.3431, 0], ["Fe", "4b", 0.5, 0, 0.25], ["Br", "4c", 0, 0, 0], ["Br", "16k", 0.1447, 0.3518, 0.3424]], "relaxed_in": "r²SCAN+U+rVV10 (U = 2.5 eV on Fe)", "starting_structure": "a guess, made by putting other elements into another crystal's structure, with its cell estimated from like compounds, by learned potentials and a fit to DFT's volumes"}, "values": {"curie_temperature_K": null}, "ground_state": {"method": "r²SCAN+U+rVV10", "program": "dft", "energy_above_hull_meV_per_atom": 14, "magnetic_order": "ferromagnetic", "kind_of_order_is_decided_in_this_method": false}, "notes_on_the_results": {"notes": ["The fit is too poor for any of the figures below to be given as a value. Such a misfit comes from couplings of more than two spins, from orbitals that are filled differently in different orders, or from longer couplings than could be fitted.", "They are fitted to E = −Σ J e·e over pairs of unit vectors, so a positive J favours parallel spins. There are 2 couplings, out to 7.7 Å, which take in those of longer bonds. The fit misses the energies by 0.02 meV per spin, where those energies span 0.14 meV per spin. The spins are Fe 4.0 μB, by the orders' net moments.", "The chief couplings in meV, each with the first atom's number of such neighbours: Fe–Fe +0.02 (4 at 6.83 Å), −0.02 (2 at 7.67 Å).", "All of one atom's couplings add up to: Fe +0.05 meV.", "Cooled in UppASD, the model ends in another collinear order, 0.04 meV per spin below this order. That gain is 62.6% of the cooled state's energy. In that state the Fe–Fe pairs at 7.67 Å that are parallel in this order have a mean cosine of −1.00.", "In a classical Monte Carlo (UppASD) the cooled state orders at 0.38 K, against 0.53 K in mean field. That state isn't the collinear order that was calculated. The Curie–Weiss temperature is +0.20 K for these classical spins.", "The remaining notes are on the crystal's structure and ground state.", "The crystal's structure is within 0.1 Å of space group I4/mcm.", "The crystal's relaxation began in space group I4/mcm with 18 atoms in the primitive cell, and didn't keep that symmetry.", "The magnetic order is undecided, since the lowest states are too close to rank with confidence.", "The gap depends on the order: in r²SCAN+U+rVV10 and on the same k-points, another state, with opposed spins and no net moment, has a gap that is 0.08 eV wider."]}, "run_times": {"this_property": ["r²SCAN+U+rVV10 single point, 2 runs (18 atoms, 16 k-points, spin-polarised): 2.8 to 5.4 min each on 4 vCPUs (Intel Xeon).", "r²SCAN+U+rVV10 single point, 6 runs (36 atoms, 8 k-points, spin-polarised): 73 s to 3.0 min each on 16 vCPUs, summing to 11 min.", "UppASD, classical Heisenberg Monte Carlo temperature scan with the model's ground state (2 spins and 6 couplings per cell, supercells of some thousands of spins): 23 s on 16 vCPUs (Intel Xeon).", "Together these used 3.5 vCPU-hours."]}}